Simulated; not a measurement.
{"formula": "Rb2SrCaAs2", "space_group": "P-4m2", "property": "refractive index and optical absorption", "method": {"name": "r²SCAN+rVV10 by independent particles, moved to HSE06's gap, without excitons, local fields, phonons or spin–orbit coupling", "program": "dft", "known_error": "In our tests on 54 crystals with direct gaps over 1.2 eV, it missed the refractive index measured below the gap by 3% on average, while Abbe numbers were about a quarter too high, and absorption near the edge was often only half the measured."}, "notes": ["The onsets share the error of HSE06's gap. In our tests on 150 semiconductors to which it gave 1 to 4 eV, HSE06 missed the measured gap by 0.3 eV on average, and was up to about 1 eV too narrow in ionic ones.", "The remaining notes are on the crystal's structure and ground state.", "The gap in r²SCAN+rVV10 is typically 20 to 30% too narrow, by our tests."], "caution": "Some of these results are doubtful; see the notes after them.", "structure": {"cell": {"a": 5.263, "c": 7.928}, "sites": [["Rb", "2g", 0, 0.5, 0.3764], ["Sr", "1a", 0, 0, 0], ["Ca", "1b", 0.5, 0.5, 0], ["As", "2g", 0, 0.5, 0.8095]], "relaxed_in": "r²SCAN+rVV10", "starting_structure": "a calculated one from the Open Quantum Materials Database"}, "values": {"refractive_index_at_long_wavelengths": 2.37, "electronic_permittivity": 5.6, "refractive_index_at_589_nm": 2.75, "refractive_index_at_589_nm_by_polarisation": {"across c": 2.76, "along c": 2.73}, "birefringence_at_long_wavelengths": 0.029, "birefringence_at_589_nm": 0.031, "abbe_number": null, "onset_of_direct_absorption_at_1_per_μm_eV": 2.25, "onset_above_band_gap_eV": 0.47, "onset_of_direct_absorption_at_10_per_μm_eV": 2.63, "direct_absorption_at_589_nm_per_μm": 0.079, "efficiency_of_an_ideal_solar_cell_0.5_μm_thick_by_direct_absorption_percent": 13.5}, "ground_state": {"method": "r²SCAN+rVV10", "program": "dft", "energy_above_hull_meV_per_atom": 26, "magnetic_order": "none"}, "notes_on_the_results": {"notes": ["Every transition is moved up by 0.28 eV, which makes the least direct gap 1.94 eV, as in HSE06. The band gap in HSE06 is 1.78 eV, and without phonons nothing is absorbed between the two.", "The transition across r²SCAN+rVV10's least direct gap, at Γ, is weak: its Kane energy 2|p|²/m is 0.09 eV, as a mean over polarisations (0.13 across c and 0.00 along c). That is summed over the 2 transitions within about 0.03 eV of the lowest. The first transition at that point whose mean Kane energy is 1 eV or more lies 0.29 eV higher.", "Direct absorption that is under 1 per μm, but can still matter in a thick piece, begins at the least direct gap of 1.94 eV.", "Some polarisation reaches 1 per μm at 2.24 eV, and at 2.45 eV all of them do, a spread of 0.21 eV. By axis, it is first reached at 2.24 eV across c and 2.45 eV along c.", "Up to 9 eV, the mean ε₂, smoothed by 0.1 eV, has peaks of 9.8 at 3.6 eV, 9.4 at 4.5 eV and 2.3 at 7.3 eV.", "Light of 589 nm lies above the direct gap, so the index there is the real part of a complex one, which we haven't tested and which can change fast with the wavelength. The mean index rises by 0.4986 from 656 to 486 nm, for an Abbe number of 3.5, which doesn't count, since the crystal absorbs at or near those wavelengths.", "Sunlight (AM1.5G) offers 20.1 mA/cm² above the band gap of 1.78 eV, of which a film 500 nm thick on a mirror, with no reflection at its front, absorbs 10.0 by direct transitions. With only the radiative loss of a perfect absorber with that gap, a film's efficiency would be 13.5%."]}, "run_times": {"this_property": ["HSE06 single point with band energies (6 atoms, 75 k-points, bands at 5 k-points): 15 s on 16 vCPUs (Intel Xeon).", "r²SCAN+rVV10 single point with independent-particle optics (6 atoms, 72 k-points, 82 bands, k·p interpolation between the k-points): 30 s on 4 vCPUs (Intel Xeon).", "r²SCAN+rVV10 single point with independent-particle optics (6 atoms, 72 k-points, 1 k-point for the optics, 24 empty bands): 16 s on 4 vCPUs (Intel Xeon).", "Together these used 7.1 vCPU-minutes."]}}